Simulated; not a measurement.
{"formula": "C9H12N2O2S", "space_group": "P2_1", "property": "orbital make-up of the electronic states", "method": {"name": "r²SCAN+rVV10, with Löwdin's projections of the states", "program": "our DFT code", "known_error": "In our tests on 61 crystals, our DFT code and VASP agreed within 0.05 eV on a centre and 1 point on a share nine times in ten, but another choice of orbitals often changes a share by 10 to 60% of itself, and typically moves a centre by 0.1 eV, or by 0.3 for an early metal's d and 0.7 for a metal's p."}, "notes": ["Our DFT code projects the states on free atoms' orbitals, made orthogonal by Löwdin's method, and our own script averages over energy, so counts and shares are approximate.", "A shell's centre is the mean energy of the middle 80% of its filled states, over all its element's atoms, and its marks are the means around their 10% and 90% points. Its count includes its share of the bonds, so a formally empty shell has one too.", "What a shell has below the lowest energy that is counted, as in the 2s bands of N, O and F, is left out, so its count can be short.", "Energies are from the valence-band top, and states are counted down to −12 eV. A shell may have gaps between its marks, so its centre is a mean and needn't be a level. Weight in a distant band can pull a mark far out, and the centre too.", "The shares of the highest filled and the lowest empty state are means over any states that are degenerate with them. Those within 0.3 eV can differ, since a flatter band nearby can outweigh that state.", "The rest of the states lies in shells that aren't named, such as most elements' outer s, or in no orbital, as between the atoms.", "The remaining notes are on the crystal's structure and ground state.", "In a crystal of molecules, the gap in r²SCAN+rVV10 was typically 35 to 45% narrower than by G₀W₀ in our tests."], "structure": {"cell": {"a": 5.195, "b": 9.31, "c": 9.935, "beta": 100.26}, "sites": [["C", "2a", 0.0198, 0.0066, 0.0431], ["C", "2a", 0.0526, 0.0569, 0.1764], ["C", "2a", 0.1205, 0.6591, 0.7893], ["C", "2a", 0.1813, 0.5586, 0.0572], ["C", "2a", 0.2071, 0.5, 0.2], ["C", "2a", 0.3206, 0.7111, 0.8887], ["C", "2a", 0.3516, 0.6636, 0.0241], ["C", "2a", 0.4372, 0.226, 0.8683], ["C", "2a", 0.4707, 0.1849, 0.7242], ["H", "2a", 0.0952, 0.7004, 0.6857], ["H", "2a", 0.0562, 0.5465, 0.2524], ["H", "2a", 0.1508, 0.9258, 0.0149], ["H", "2a", 0.2111, 0.017, 0.2531], ["H", "2a", 0.1763, 0.3842, 0.1963], ["H", "2a", 0.1837, 0.4915, 0.516], ["H", "2a", 0.2461, 0.1899, 0.8868], ["H", "2a", 0.2933, 0.2068, 0.6506], ["H", "2a", 0.369, 0.7465, 0.3069], ["H", "2a", 0.4525, 0.7922, 0.8619], ["H", "2a", 0.4352, 0.3433, 0.8764], ["H", "2a", 0.4275, 0.6144, 0.5658], ["O", "2a", 0.1878, 0.9777, 0.523], ["O", "2a", 0.4532, 0.3022, 0.3996], ["N", "2a", 0.3798, 0.5108, 0.5379], ["N", "2a", 0.4694, 0.5303, 0.2772], ["S", "2a", 0.4592, 0.9479, 0.5742]], "relaxed_in": "r²SCAN+rVV10", "starting_structure": "a measured one from the Crystallography Open Database"}, "values": {"filled_shells": {"C 2p": {"electrons_per_atom": 2.9, "centre_eV": -4.35, "lower_mark_eV": -8.7, "upper_mark_eV": -0.6}, "H 1s": {"electrons_per_atom": 0.7, "centre_eV": -5.38, "lower_mark_eV": -9.5, "upper_mark_eV": -1.9}, "O 2p": {"electrons_per_atom": 4.8, "centre_eV": -3.62, "lower_mark_eV": -7.3, "upper_mark_eV": -2.1}, "N 2p": {"electrons_per_atom": 3.9, "centre_eV": -4.61, "lower_mark_eV": -9.3, "upper_mark_eV": -0.5}, "S 3p": {"electrons_per_atom": 1.4, "centre_eV": -7.38, "lower_mark_eV": -9.5, "upper_mark_eV": -3.9}}, "shares_within_0.3_eV_of_the_valence_band_top_percent": {"C 2p": 79, "N 2p": 12, "H 1s": 7, "O 2p": 1, "the rest": 1}, "shares_within_0.3_eV_of_the_conduction_band_bottom_percent": {"C 2p": 85, "H 1s": 5, "the rest": 10}, "shares_of_the_highest_filled_state_percent": {"C 2p": 76, "N 2p": 15, "H 1s": 7, "O 2p": 1, "the rest": 1}, "shares_of_the_lowest_empty_state_percent": {"C 2p": 85, "H 1s": 4, "S 3p": 1, "the rest": 10}}, "ground_state": {"method": "r²SCAN+rVV10", "program": "our DFT code", "energy_above_hull_meV_per_atom": 195, "magnetic_order": "none"}, "notes_on_the_results": {"notes": ["The remaining notes are on the crystal's structure and ground state.", "Its volume ends 6% smaller than in the measured structure from which it began. The calculation leaves out thermal and zero-point expansion."]}, "run_times": {"this_property": ["Our DFT code, r²SCAN+rVV10 single point with density of states (52 atoms, 45 k-points, 396-point k-mesh for the density of states): 81 s on 16 vCPUs (AMD EPYC)."]}}